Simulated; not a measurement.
{"formula": "K3Hg2CdF9", "space_group": "P-3m1", "property": "refractive index and optical absorption", "method": {"name": "r²SCAN by independent particles, moved to HSE06's gap, without excitons, local fields, phonons or spin–orbit coupling", "program": "dft", "known_error": "In our tests on 54 crystals with direct gaps over 1.2 eV, it missed the refractive index measured below the gap by 3% on average, while Abbe numbers were about a quarter too high, and absorption near the edge was often only half the measured."}, "notes": ["If p, d or f levels of Hg form a band edge, spin–orbit coupling mixes them, which can brighten a weak or forbidden transition, though not one that parity forbids, and can shrink the spread between polarisations.", "The onsets share the error of HSE06's gap. In our tests on 31 oxides and halides of Zn, Cd, Ga, In, Ge, Sn or Sb, HSE06's gap was nearly always narrower than the measured one, by 0.55 eV on average.", "Coordinates of k are in the reciprocal axes of the conventional cell.", "The remaining notes are on the crystal's structure and ground state.", "The gap of a halide in r²SCAN is typically 25 to 35% too narrow, by our tests.", "With spin–orbit coupling a gap in r²SCAN is usually too narrow, so it needn't be nearer the real one than the gap without."], "caution": "Some of these results are doubtful; see the notes after them.", "structure": {"cell": {"a": 6.338, "c": 7.735}, "sites": [["K", "1a", 0, 0, 0], ["K", "2d", "1/3", "2/3", 0.2908], ["Hg", "2d", "1/3", "2/3", 0.8226], ["Cd", "1b", 0, 0, 0.5], ["F", "3e", 0.5, 0, 0], ["F", "6i", 0.1576, 0.8424, 0.674]], "relaxed_in": "r²SCAN", "starting_structure": "a calculated one from the Alexandria database"}, "values": {"refractive_index_at_long_wavelengths": 1.54, "electronic_permittivity": 2.37, "refractive_index_at_589_nm": 1.56, "birefringence_at_long_wavelengths": 0.004, "birefringence_at_589_nm": 0.005, "abbe_number": 37, "onset_of_direct_absorption_at_1_per_μm_eV": 5.25, "onset_above_band_gap_eV": 2.17, "onset_of_direct_absorption_at_10_per_μm_eV": 5.64, "direct_absorption_at_589_nm_per_μm": 0, "efficiency_of_an_ideal_solar_cell_0.5_μm_thick_by_direct_absorption_percent": 0.2}, "ground_state": {"method": "r²SCAN", "program": "dft", "energy_above_hull_meV_per_atom": 47, "magnetic_order": "none"}, "notes_on_the_results": {"notes": ["Every transition is moved up by 1.25 eV, which makes the least direct gap 3.46 eV, as in HSE06. The band gap in HSE06 is 3.08 eV, and without phonons nothing is absorbed between the two.", "The transition across r²SCAN's least direct gap, at a point near k = (0.06, 0, 0.14), is weak: its Kane energy 2|p|²/m is 0.02 eV, as a mean over polarisations (0.02 across c and 0.00 along c). The first transition at that point whose mean Kane energy is 1 eV or more lies 2.20 eV higher.", "Direct absorption that is under 1 per μm, but can still matter in a thick piece, begins at the least direct gap of 3.46 eV.", "Some polarisation reaches 1 per μm at 5.17 eV, and at 5.28 eV all of them do, a spread of 0.11 eV. By axis, it is first reached at 5.17 eV across c and 5.28 eV along c.", "Up to 10 eV, the mean ε₂, smoothed by 0.1 eV, has peaks of 2.2 at 6.1 eV, 2.2 at 6.5 eV, 1.4 at 7.7 eV and 0.93 at 9.4 eV.", "Sunlight (AM1.5G) offers 1.4 mA/cm² above the band gap of 3.08 eV, of which a film 500 nm thick on a mirror, with no reflection at its front, absorbs 0.1 by direct transitions. With only the radiative loss of a perfect absorber with that gap, a film's efficiency would be 0.2%. With so indirect a gap a real film also absorbs with a phonon's help, as silicon does, and could be far more efficient.", "Spin–orbit coupling, which is left out, narrows the least direct gap by 0.11 eV, and may move the onsets by as much."]}, "run_times": {"this_property": ["HSE06 single point with band energies (15 atoms, 36 k-points, bands at 4 k-points): 16 s on 16 vCPUs (AMD EPYC).", "r²SCAN single point with independent-particle optics (15 atoms, 100 k-points, 129 bands, k·p interpolation between the k-points): 72 s on 4 vCPUs (Intel Xeon).", "r²SCAN single point with independent-particle optics (15 atoms, 100 k-points, 1 k-point for the optics, 24 empty bands): 27 s on 4 vCPUs (Intel Xeon).", "Together these used 11 vCPU-minutes."]}}